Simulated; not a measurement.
{"material": "amorphous SiO₂/largely crystalline HfO₂ with an oxide layer of 50% Ce and 50% Mg", "family": "dipole layers between amorphous silica and largely crystalline hafnia", "design": {"dopant": "Ce", "codopant": "Mg", "share": 50}, "added_cations_1e14_per_cm2": {"Ce": 3.63, "Mg": 3.63}, "method": "Learned potentials made this structure. NEP89 quenched the two films, and PET-MAD relaxed them, and then, with every mass set to 25 u, melted the middle of the stack at 5000 K, held it at 3200 K for 4.5 ps, cooled it to 1400 K in 9 ps and then to 100 K, and relaxed it. r²SCAN at 500 eV (PAW, Γ point, dipole correction) then relaxed it for up to 12 steps, towards 0.12 eV/Å. Atoms tagged 0 stayed where the potentials put them, and those tagged 2 moved as one body. The undoped stacks' and crystalline oxides' values were calculated beforehand in the DFT code, with the same PAW files. A threshold shift is the vacuum step of a blank, which is the same stack with a layer of HfO₂, less this stack's.", "check_against_measurements": "This method missed its check: for six elements, differences between mean shifts were 0.32 V off, where 0.25 was allowed and predicting no change gives 0.44. That supports a large change's direction, and not its size. The other quantities are unchecked. No measured shift was compared for Ce.", "limits": "There is no silicon channel, gate metal or fixed charge, and the layer was put at the interface by hand. The potentials have no explicit long-range electrostatics. PET-MAD's energies favour large dipoles more than r²SCAN's do, so it probably exaggerates differences between layers. The slab's free faces can set its gap. The melt's height is fixed by an assumed volume for each oxide, which the added thickness mostly repeats.", "note": "This is one small glass. Its step scatters from glass to glass by 0.6 to 1.2 V, depending on the layer, so only the mean of many is a prediction. A state's shares are as the DFT code divides it among the atoms, and another division would give other shares.", "zero_of_the_shifts": "The blank only adds HfO₂ to HfO₂, which should shift nothing, yet its vacuum step lies 0.26 ± 0.05 V from that of the stack with no layer, for an unknown cause. So the zero of these shifts is unsure by about that much, and those from the blank were mostly more negative than the measured ones.", "threshold_shift_of_all_cells_V": {"mean": -0.422, "standard_error": 0.064, "cells": 125, "mean_from_the_stack_with_no_layer": -0.147}, "r2SCAN": {"vacuum_step_hafnia_less_silica_eV": -1.53, "slab_gap_eV": 0.912, "highest_filled_state_shares": {"O": 0.95, "Si": 0.0, "Hf": 0.05, "Ce": 0.0, "Mg": 0.0}, "lowest_empty_state_shares": {"O": 0.04, "Si": 0.0, "Hf": 0.0, "Ce": 0.96, "Mg": 0.0}, "threshold_shift_V": 0.782, "largest_force_left_eV_per_angstrom": 0.084, "dopants": {"Ce": {"effective_coordination_number": 3.67, "oxygen_bond_angstrom": 2.146, "share_of_its_oxygens_on_Si": 0.58, "share_of_its_oxygens_on_Hf": 0.42}, "Mg": {"effective_coordination_number": 4.69, "oxygen_bond_angstrom": 2.04, "share_of_its_oxygens_on_Si": 0.75, "share_of_its_oxygens_on_Hf": 0.44}}, "Si_O_Si_bridges": 38, "oxygens_on_one_Si": 20, "O_O_bonds": 0}, "structure_from_the_learned_potentials": {"cell_angstrom": [10.5, 10.5, 29.0], "elements": "O Si Si O Si Si O O O O O O O O Si Si O Si O O Si O Si O O O O O O O O O Si Si Si Si O Si O O O O O O O O O Si Si Si O O Si O Si Si Si O O Si O Si O O O O O O O O Si O O O O Hf O Hf Hf O O Hf O O Hf O O O O O O O O O Hf O O O O Hf Hf O Hf Hf Hf O O Hf O Hf O O Hf Hf Hf O Hf O Hf Hf O Hf O O O O O O O O O O O O Hf O O Hf O O Hf Hf O O Ce O Mg O O O Ce Ce O O O O Mg O Mg O O O Ce Mg", "tags": "00111101010010011110101010000111100000111001111110000100010111100000100121211221211121122222111212121221122221222221121211111112212111122221121211111111111111111111", "positions_angstrom": [[3.792, 8.636, 7.833], [7.759, 6.128, 6.1], [9.751, 1.274, 9.705], [4.951, 6.71, 12.55], [0.031, 8.746, 9.085], [1.46, 8.612, 11.754], [2.529, 9.743, 5.904], [4.186, 5.203, 10.046], [0.84, 8.974, 7.708], [9.603, 7.425, 9.081], [9.82, 1.981, 8.236], [0.315, 0.647, 6.216], [1.9, 10.131, 12.322], [5.934, 2.507, 5.81], [5.158, 8.145, 8.575], [7.435, 0.469, 11.523], [9.456, 3.811, 12.179], [3.181, 1.318, 9.246], [3.308, 0.163, 10.396], [5.305, 6.587, 8.192], [0.064, 2.591, 12.226], [7.894, 6.068, 7.711], [6.21, 3.752, 15.806], [7.062, 10.428, 5.764], [8.394, 6.334, 12.319], [6.581, 5.103, 5.652], [7.075, 1.338, 7.962], [5.059, 8.904, 5.527], [7.426, 7.683, 5.691], [4.923, 8.171, 10.187], [6.251, 0.277, 10.384], [6.08, 2.828, 10.044], [8.344, 4.864, 11.598], [0.003, 4.905, 6.239], [1.467, 10.311, 6.989], [2.9, 5.617, 6.033], [6.392, 8.9, 7.832], [5.436, 4.038, 6.118], [2.989, 5.009, 14.484], [6.642, 5.176, 15.195], [8.418, 1.439, 10.61], [0.161, 3.307, 6.086], [8.515, 2.015, 5.913], [2.749, 7.646, 11.969], [0.299, 8.248, 12.783], [9.841, 10.164, 9.449], [3.127, 2.7, 10.087], [2.756, 10.225, 16.053], [6.072, 1.425, 9.224], [7.073, 1.446, 6.344], [10.377, 5.223, 7.838], [4.625, 1.343, 8.542], [3.629, 8.592, 6.198], [8.715, 5.055, 10.009], [6.535, 8.962, 6.193], [9.963, 1.967, 6.616], [4.356, 5.309, 8.457], [3.91, 1.477, 12.842], [9.2, 5.596, 5.518], [3.458, 0.161, 12.0], [4.477, 9.433, 12.428], [4.393, 7.922, 11.708], [8.092, 9.547, 11.943], [1.372, 5.433, 5.565], [4.016, 4.548, 5.446], [2.956, 5.472, 7.659], [5.168, 4.098, 7.733], [2.117, 0.875, 8.063], [0.35, 1.963, 10.715], [3.246, 7.139, 5.626], [9.157, 5.873, 8.691], [6.813, 4.46, 12.041], [4.281, 7.38, 23.554], [9.285, 6.753, 14.893], [0.783, 10.194, 23.509], [6.157, 10.172, 19.394], [4.285, 10.393, 15.447], [0.783, 3.574, 22.019], [4.283, 8.826, 22.032], [9.417, 3.462, 17.856], [6.035, 4.989, 21.537], [2.49, 4.698, 19.178], [6.974, 0.15, 15.352], [6.852, 7.934, 14.121], [4.282, 3.573, 22.021], [5.993, 1.559, 18.936], [1.444, 3.11, 12.942], [6.035, 10.239, 21.547], [0.782, 4.939, 23.494], [7.78, 10.193, 23.508], [7.785, 4.94, 23.494], [2.533, 4.988, 21.538], [5.568, 9.344, 17.652], [10.266, 6.219, 18.237], [8.724, 10.044, 16.334], [7.78, 2.136, 23.55], [1.395, 6.973, 16.18], [7.78, 7.38, 23.552], [7.774, 5.853, 18.746], [6.032, 6.236, 23.124], [5.89, 8.912, 15.624], [4.28, 2.134, 23.552], [0.783, 8.827, 22.034], [0.554, 2.192, 17.44], [7.542, 2.39, 17.997], [2.533, 2.459, 21.737], [9.533, 7.713, 21.742], [7.782, 8.827, 22.033], [9.531, 10.239, 21.552], [6.02, 4.899, 19.349], [6.032, 7.712, 21.741], [2.532, 10.24, 21.55], [9.532, 6.234, 23.124], [9.531, 0.992, 23.133], [2.532, 6.235, 23.124], [4.316, 7.627, 16.011], [0.964, 7.797, 18.016], [0.782, 2.136, 23.548], [9.681, 10.068, 19.461], [6.032, 0.988, 23.131], [2.525, 6.69, 18.784], [8.698, 8.131, 13.238], [5.144, 6.405, 18.606], [2.103, 1.232, 16.244], [0.772, 3.982, 19.898], [7.48, 2.713, 15.862], [5.016, 2.961, 15.027], [9.531, 2.46, 21.738], [4.286, 10.192, 23.506], [1.996, 3.69, 17.496], [4.283, 4.939, 23.494], [4.482, 9.023, 19.892], [8.169, 0.481, 18.184], [0.305, 1.146, 19.02], [4.13, 8.015, 18.196], [9.533, 4.988, 21.536], [6.03, 2.46, 21.738], [7.781, 3.575, 22.019], [2.533, 7.714, 21.742], [4.228, 3.95, 19.817], [9.428, 4.823, 19.395], [2.532, 0.99, 23.132], [7.837, 9.164, 19.94], [0.782, 7.38, 23.553], [2.599, 7.161, 14.644], [6.072, 3.9, 17.473], [6.527, 6.038, 13.384], [1.905, 9.443, 14.92], [9.783, 1.309, 16.112], [2.575, 9.293, 17.435], [2.72, 3.066, 14.671], [4.713, 3.643, 11.314], [7.602, 8.312, 16.638], [10.023, 9.143, 17.594], [6.951, 1.286, 12.857], [10.007, 1.436, 13.227], [8.362, 1.583, 14.324], [7.728, 3.546, 19.821], [5.455, 1.111, 14.214], [0.632, 8.742, 19.86], [9.354, 9.57, 14.543], [1.154, 8.516, 10.212], [8.378, 6.304, 16.52], [0.49, 10.277, 13.807]]}, "structure_after_r2SCAN": {"cell_angstrom": [10.5, 10.5, 29.0], "elements": "O Si Si O Si Si O O O O O O O O Si Si O Si O O Si O Si O O O O O O O O O Si Si Si Si O Si O O O O O O O O O Si Si Si O O Si O Si Si Si O O Si O Si O O O O O O O O Si O O O O Hf O Hf Hf O O Hf O O Hf O O O O O O O O O Hf O O O O Hf Hf O Hf Hf Hf O O Hf O Hf O O Hf Hf Hf O Hf O Hf Hf O Hf O O O O O O O O O O O O Hf O O Hf O O Hf Hf O O Ce O Mg O O O Ce Ce O O O O Mg O Mg O O O Ce Mg", "tags": "00111101010010011110101010000111100000111001111110000100010111100000100121211221211121122222111212121221122221222221121211111112212111122221121211111111111111111111", "positions_angstrom": [[3.792, 8.636, 7.833], [7.759, 6.128, 6.1], [9.783, 1.251, 9.684], [4.946, 6.705, 12.583], [0.041, 8.728, 9.073], [1.513, 8.556, 11.665], [2.529, 9.743, 5.904], [4.177, 5.2, 10.048], [0.84, 8.974, 7.708], [9.606, 7.409, 9.126], [9.82, 1.981, 8.236], [0.315, 0.647, 6.216], [1.93, 10.061, 12.274], [5.934, 2.507, 5.81], [5.158, 8.145, 8.575], [7.484, 0.331, 11.394], [9.496, 3.706, 12.134], [3.183, 1.306, 9.233], [3.346, 0.136, 10.366], [5.305, 6.587, 8.192], [0.113, 2.501, 12.204], [7.894, 6.068, 7.711], [6.412, 3.52, 15.569], [7.062, 10.428, 5.764], [8.459, 6.197, 12.22], [6.581, 5.103, 5.652], [7.075, 1.338, 7.962], [5.059, 8.904, 5.527], [7.426, 7.683, 5.691], [5.021, 8.156, 10.188], [6.269, 0.205, 10.297], [6.042, 2.77, 10.093], [8.374, 4.727, 11.525], [0.003, 4.905, 6.239], [1.467, 10.311, 6.989], [2.9, 5.617, 6.033], [6.392, 8.9, 7.832], [5.436, 4.038, 6.118], [3.42, 4.693, 13.934], [6.768, 4.986, 15.019], [8.44, 1.403, 10.578], [0.161, 3.307, 6.086], [8.515, 2.015, 5.913], [2.821, 7.606, 11.841], [0.35, 8.079, 12.618], [9.864, 10.144, 9.442], [3.111, 2.67, 10.103], [2.846, 9.842, 15.808], [6.069, 1.412, 9.213], [7.073, 1.446, 6.344], [10.377, 5.223, 7.838], [4.625, 1.343, 8.542], [3.629, 8.592, 6.198], [8.722, 4.955, 9.945], [6.535, 8.962, 6.193], [9.963, 1.967, 6.616], [4.356, 5.309, 8.457], [3.911, 1.407, 12.83], [9.2, 5.596, 5.518], [3.474, 0.111, 11.963], [4.517, 9.404, 12.4], [4.455, 7.91, 11.668], [8.172, 9.394, 11.682], [1.372, 5.433, 5.565], [4.016, 4.548, 5.446], [2.956, 5.472, 7.659], [5.168, 4.098, 7.733], [2.117, 0.875, 8.063], [0.404, 1.92, 10.681], [3.246, 7.139, 5.626], [9.157, 5.873, 8.691], [6.832, 4.377, 11.98], [4.495, 6.885, 23.221], [9.418, 6.725, 14.758], [0.998, 9.699, 23.176], [6.375, 9.772, 19.093], [4.356, 10.113, 15.227], [0.997, 3.08, 21.686], [4.498, 8.331, 21.699], [9.603, 3.053, 17.565], [6.249, 4.494, 21.205], [2.715, 4.266, 18.862], [7.055, -0.055, 15.335], [6.965, 7.842, 13.874], [4.496, 3.079, 21.689], [6.177, 1.153, 18.576], [1.465, 3.006, 12.996], [6.249, 9.744, 21.215], [0.996, 4.445, 23.162], [7.995, 9.699, 23.176], [7.999, 4.446, 23.162], [2.747, 4.493, 21.206], [5.638, 9.024, 17.393], [10.472, 5.747, 17.874], [8.818, 9.644, 16.152], [7.994, 1.641, 23.217], [1.704, 6.429, 15.851], [7.994, 6.886, 23.22], [8.004, 5.479, 18.526], [6.246, 5.741, 22.792], [5.965, 8.69, 15.393], [4.495, 1.639, 23.22], [0.997, 8.333, 21.702], [0.705, 1.794, 17.256], [7.73, 1.963, 17.646], [2.748, 1.964, 21.404], [9.747, 7.218, 21.41], [7.997, 8.332, 21.7], [9.746, 9.745, 21.22], [6.236, 4.517, 19.06], [6.246, 7.218, 21.409], [2.746, 9.746, 21.217], [9.746, 5.74, 22.792], [9.745, 0.498, 22.801], [2.746, 5.741, 22.792], [4.477, 7.306, 15.71], [1.163, 7.325, 17.659], [0.997, 1.641, 23.216], [9.877, 9.544, 19.163], [6.246, 0.494, 22.798], [2.714, 6.243, 18.483], [8.796, 8.024, 12.996], [5.362, 6.001, 18.245], [2.127, 0.835, 15.908], [1.002, 3.467, 19.512], [7.689, 2.511, 15.529], [5.144, 2.732, 14.914], [9.746, 1.966, 21.406], [4.501, 9.697, 23.173], [2.235, 3.301, 17.079], [4.498, 4.445, 23.162], [4.7, 8.553, 19.608], [8.338, 0.038, 18.011], [0.506, 0.633, 18.746], [4.303, 7.6, 17.932], [9.747, 4.493, 21.204], [6.245, 1.966, 21.405], [7.995, 3.08, 21.687], [2.747, 7.219, 21.409], [4.441, 3.528, 19.475], [9.638, 4.386, 19.085], [2.746, 0.496, 22.799], [8.027, 8.655, 19.618], [0.997, 6.885, 23.22], [2.857, 6.817, 14.298], [6.311, 3.554, 17.226], [6.604, 5.949, 13.27], [2.003, 9.023, 14.696], [9.868, 0.935, 16.02], [2.708, 8.894, 17.171], [2.852, 2.908, 14.653], [4.663, 3.634, 11.325], [7.623, 7.984, 16.426], [10.124, 8.579, 17.266], [7.011, 1.017, 12.789], [10.098, 1.296, 13.143], [8.461, 1.202, 14.19], [7.934, 3.107, 19.484], [5.535, 0.908, 14.104], [0.836, 8.221, 19.514], [9.362, 9.52, 14.278], [1.236, 8.509, 10.123], [8.538, 6.061, 16.333], [0.609, 10.192, 13.812]]}, "run_times": ["melt and quench of 2 cells with the learned potential PET-MAD, 64 runs (164 atoms): 2,116 to 5,305 s each on 4 vCPUs (AMD EPYC, Intel Xeon).", "r²SCAN relaxation, 128 runs (164 atoms): 418 to 20,547 s each on 16 vCPUs (AMD EPYC, Intel Xeon).", "HSE06 single point, 4 runs (164 atoms): 503 to 865 s each on 16 vCPUs (AMD EPYC, Intel Xeon)."]}